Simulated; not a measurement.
{"formula": "CaCu3Ga2", "space_group": "Cmcm", "property": "plasma frequency and Fermi velocity", "method": {"name": "r²SCAN", "program": "The DFT code and BoltzTraP2 26.3.1", "known_error": "In our tests on 28 metals, its plasma frequencies missed the measured ones by 13% in the median and were mostly too high, most of all in the magnets Fe and FeSn, at 1.7 and 2.6 times the measured."}, "notes": ["BoltzTraP2 interpolated the bands from 1215 irreducible k-points. The sums over the Fermi surface are at 300 K, without spin–orbit coupling. The plasma frequency is Drude's, unscreened. All electrons are taken to have one mean free path λ, which isn't calculated. Correlations that make electrons heavier are left out."], "caution": "The crystal's structure or ground state is in some doubt; see the notes after the results.", "structure": {"cell": {"a": 9.641, "b": 8.124, "c": 5.101}, "sites": [["Ca", "4c", 0, 0.1861, 0.25], ["Cu", "4c", 0, 0.5656, 0.25], ["Cu", "8g", 0.1892, 0.7679, 0.25], ["Ga", "8e", 0.2816, 0, 0]], "relaxed_in": "r²SCAN", "starting_structure": "a calculated one from the Alexandria database"}, "values": {"plasma_frequency_eV": 4.22, "rms_fermi_velocity_1e5_m_per_s": 5.72, "resistivity_times_mean_free_path_1e-16_ohm_m2": 17.1, "lowest_plasma_frequency_eV": 4.02, "highest_plasma_frequency_eV": 4.59, "resistivity_times_mean_free_path_along_best_axis_1e-16_ohm_m2": 15.4, "resistivity_times_mean_free_path_along_worst_axis_1e-16_ohm_m2": 18.8}, "ground_state": {"method": "r²SCAN", "program": "dft", "energy_above_hull_meV_per_atom": 45, "magnetic_order": "none"}, "notes_on_the_results": {"notes": ["The plasma frequency is 4.59 eV along c, 4.04 along a and 4.02 along b, with a root mean square of 4.22. On their own k-mesh, these sums have 0.35 states per eV and atom at the Fermi level.", "The resistivity times λ is 15.4 × 10⁻¹⁶ Ω m² along c, 17.5 along a and 18.8 along b, with a harmonic mean of 17.1.", "The remaining notes are on the crystal's structure and ground state.", "Another structure of this formula, one from Alexandria in space group P6/mmm, lies 28 meV per atom below the crystal."]}, "run_times": {"this_property": ["r²SCAN single point with band energies, 8 runs (12 atoms, 240 k-points): from 15 s (bands at 75 k-points) to 53 s (bands at 448 k-points) on 16 vCPUs (Intel Xeon), summing to 5.2 min.", "BoltzTraP2, band interpolation and Boltzmann transport, 4 runs (12 atoms, 6 bands): from 4 s (75 irreducible k-points) to 15 s (1,215 irreducible k-points) on 4 vCPUs, summing to 31 s.", "Together these used 85 vCPU-minutes."]}}